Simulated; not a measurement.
{"material": "amorphous Ge₁₄Te₄₆Se₄₀", "family": "selector and phase-change alloys", "design": {"base": "Te", "second": "Ge", "second_percent": 14, "third": "Se", "third_percent": 40, "fourth": null, "fourth_percent": 0}, "nominal_atomic_percent": {"Ge": 14.0, "Se": 40.0, "Te": 46.0}, "method": "A learned potential (a NEP) cooled 6 melts of about 100 atoms (starting temperature 1200 K) at 0.7 K/ps, under 0.3 GPa, and another, PET-MAD, annealed them. r²SCAN+rVV10 then relaxed each glass's atoms and volume at 0 K. The melts were cooled under a load, which was chosen to bring six trial glasses near their measured densities. So fast a quench leaves more disorder than a real glass has, and the composition may really crystallise or unmix. The cells were relaxed in r²SCAN+rVV10 at one k-point, without spin, first by VASP and then more tightly by our DFT code, which moved a cell's atoms by up to 1.61 Å. The density, the neighbours, the spectrum and HSE06's levels are our DFT code's, of the cells as it left them. The moduli, the formation energy and any dielectric constant are VASP's, of the cells as VASP had left them. A cell counts as relaxed if no force is over 0.15 eV/Å. A learned potential proposes how the ions follow a strain or a field, and directions in which it slides are pinned. That can leave one cell's modulus a fifth too high. The moduli are Voigt's averages, an upper bound. Neighbours are counted within 0.4 Å of the sum of their covalent radii but not across four-membered rings, and their means are over the atoms. The mean bond length averages each kind of bond's median. The formation energy is from the elements' crystals and molecules, whose runs had their own cutoff and k-meshes, with no correction. The electrons' responses are plain r²SCAN's. The spectrum is our DFT code's, of independent electrons on a 2×2×2 mesh, with the empty bands raised by HSE06's shift. Tauc's line is fitted where α is 100,000 to 400,000 per cm. The index is at 1550 nm, from that spectrum alone. The index leaves out the defects' absorption, below the Tauc gap or under 0.25 eV in r²SCAN. From that cut up to the foot of the range of Tauc's fit, or to 0.2 eV above the cut if that is higher, ε₂ is capped by a curve of Tauc's form, (1 − cut/E)², which is scaled to meet the spectrum there, so that ε₂ falls to zero with no step. That shape is a choice. The index's standard error holds the cut and the cap still. A nearly gapless cell's index can be a fifth from the others'. The gap between a cell's HSE06 levels is left out where its gap at Γ in r²SCAN+rVV10 is under 0.25 eV, as such a cell may have a lower state with spin. In plain r²SCAN the mean gap of the cells whose HSE06 gaps are given is 0.52 eV at Γ, but 0.39 eV on the spectrum's mesh, so a gap at Γ can overstate a cell's band gap.", "check_against_measurements": {"summary": "Against measurements on chalcogenide films and glasses, this method's mean error, and its root-mean-square error in a change, were: density 3% low and 4% (32 cases, and 1 with no value); Young's modulus 14% low and 20% (32 cases); index 7% high and 11% (18 cases); dielectric constant κ 4% high and 24% (8 cases, and 2 with no value); Tauc gap 22% low and 29% (27 cases). Over amorphous materials of all sorts, they were 1% high and 2% for 50 bond lengths, and 1% high and 13% for 53 coordination numbers. Between like materials the Tauc gap did no better than predicting no change. There were too few cases to judge dielectric constant κ. No formation energy or thermal conductivity was compared. The check didn't have the cap on the spectrum, or our DFT code's relaxation, spectra and levels, so the errors with those are untested.", "properties": {"density": {"bar": "met", "least_change_taken_as_resolved": "10%"}, "Young's modulus": {"bar": "missed, with an error in a change of 20%, against a bar of 13% and 44% for predicting no change", "least_change_taken_as_resolved": "22%"}, "refractive index": {"bar": "missed, with an error in a change of 11%, against a bar of 3.5% and 22% for predicting no change", "least_change_taken_as_resolved": "13%"}, "mean bond length": {"bar": "missed, with an error in a change of 2.7% among films, against a bar of 2% and 22% for predicting no change", "least_change_taken_as_resolved": "4%"}, "mean coordination number": {"bar": "missed, with an error in a change of 13% (15% among films), against a bar of 10% and 69% for predicting no change", "least_change_taken_as_resolved": "17%"}}, "failed": {"Tauc gap, between like materials": "an error in a change of 29%, against a bar of 9% and 24% for predicting no change"}}, "density_g_per_cm3": {"mean": 5.009, "standard_error": 0.015, "cells": 6}, "youngs_modulus_gpa": null, "refractive_index": {"mean": 3.487, "standard_error": 0.046, "cells": 6}, "tauc_gap_ev": {"mean": 0.903, "standard_error": 0.038, "cells": 6}, "mean_coordination": {"mean": 2.367, "standard_error": 0.007, "cells": 6}, "mean_bond_length_angstrom": {"mean": 2.566, "standard_error": 0.002, "cells": 6}, "formation_energy_ev_per_atom": {"mean": -0.013, "standard_error": 0.003, "cells": 6}, "reuss_lower_bound_on_youngs_modulus_gpa": null, "neighbours": {"Ge": {"Se": {"number": 3.5, "median_distance_angstrom": 2.385}, "Te": {"number": 0.488, "median_distance_angstrom": 2.605}}, "Se": {"Ge": {"number": 1.225, "median_distance_angstrom": 2.385}, "Se": {"number": 0.108, "median_distance_angstrom": 2.373}, "Te": {"number": 0.65, "median_distance_angstrom": 2.589}}, "Te": {"Ge": {"number": 0.149, "median_distance_angstrom": 2.605}, "Se": {"number": 0.565, "median_distance_angstrom": 2.589}, "Te": {"number": 1.493, "median_distance_angstrom": 2.81}}}, "spectrum": {"note": "Near and below the gap it includes the defect states that so fast a quench leaves. There one cell's transition can dominate, and so coarse a mesh can exaggerate it. Points that those lowest transitions dominate are left out.", "photon_energy_ev": [0.9, 1.4, 1.9, 2.4, 2.9, 3.4, 3.9], "epsilon_2": [1.402, 4.098, 8.656, 11.544, 12.348, 11.163, 8.804]}, "each_cells_hse06_gap_between_levels_at_gamma_ev": [0.512, 0.442, null, 1.108, 1.084, 0.909], "hse06_shift_of_the_spectrum_ev": 0.375, "each_cells_refractive_index": [3.476, 3.609, 3.271, 3.489, 3.557, 3.509], "notes_on_the_results": {"why_null": "Values of youngs_modulus_gpa and reuss_lower_bound_on_youngs_modulus_gpa that aren't known to be sound are left out.", "remarks": ["Cell 1 gave no response to a field. The electrons didn't reach self-consistency.", "Cell 2 gave no response to a field. As VASP had left it, its ε∞ was very uneven or far too large, as a level in the gap can make it, and is left out.", "Cell 3 gave no response to a field. As VASP had left it, its gap in r²SCAN is under 0.25 eV, which is too narrow for a finite field.", "Cell 4 gave no response to a field. As VASP had left it, its gap in r²SCAN is under 0.25 eV, which is too narrow for a finite field.", "Cell 4 gave no elastic constants. The learned potential, which proposes the ions' moves, kept sliding into other minima.", "HSE06's highest filled and lowest empty levels at Γ may be a defect's.", "HSE06's shift is how much further apart it puts the six levels on each side of the gap, on average, than r²SCAN does.", "Tauc's line is fitted to the cells' mean r²SCAN spectrum of independent electrons, raised by HSE06's shift, where α is 100,000 to 400,000 cm⁻¹.", "The cells that have a spectrum have a mean density of 5.009 g/cm³.", "The index depends on the place and the shape of its cut. With a linear ramp from 0.2 eV below the cut to 0.2 eV above it, in place of the cap, it would be 3.545."]}, "run_times": ["melt and quench on a learned NEP in LAMMPS, and an anneal on PET-MAD-S 1.6, 6 runs (100 atoms): 646 to 1,475 s each on 4 vCPUs (AMD EPYC, Intel Xeon).", "r²SCAN+rVV10 relaxation in our DFT code, 6 runs (100 atoms): 146 to 352 s each on 8 vCPUs (AMD EPYC).", "r²SCAN optical spectrum and HSE06 levels in our DFT code, 6 runs (100 atoms): 116 to 274 s each on 16 vCPUs (AMD EPYC, Intel Xeon)."]}